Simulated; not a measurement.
{"formula": "CdTiO3", "space_group": "Pnma", "property": "band gap", "method": {"name": "HSE06, without phonons or spin–orbit coupling, but for the values that name the coupling", "program": "dft", "known_error": "In our tests on 25 oxides of early transition metals to which it gave 2 to 4 eV, HSE06 missed the measured gap, mostly an edge of absorption, by 0.4 eV on average, and was usually too wide."}, "notes": ["The remaining notes are on the crystal's structure and ground state.", "A real form can lie above another if it is made at high pressure or temperature. DFT can also misrank two forms, as r²SCAN puts rutile above anatase, and hcp Co above bcc."], "caution": "The crystal's structure or ground state is in some doubt; see the notes after the results.", "values": {"band_gap_eV": 3.73, "gap_type": "direct", "valence_top_at": "Γ", "conduction_bottom_at": "Γ", "least_direct_gap_eV": 3.73, "band_gap_with_spin_orbit_eV": 3.72}, "measured": ["Measured: band gap 2.8 eV (powder, diffuse reflectance)."], "structure": {"cell": {"a": 5.426, "b": 7.623, "c": 5.307}, "sites": [["Cd", "4c", 0.0405, 0.25, 0.4908], ["Ti", "4a", 0, 0, 0], ["O", "4c", 0.4713, 0.25, 0.5912], ["O", "8d", 0.2035, 0.5477, 0.7009]], "relaxed_in": "r²SCAN", "starting_structure": "a calculated one from the Materials Project"}, "ground_state": {"method": "r²SCAN", "program": "dft", "energy_above_hull_meV_per_atom": 27, "band_gap_eV": 2.61, "magnetic_order": "none"}, "notes_on_the_results": {"notes": ["The gap with spin–orbit coupling is HSE06's, less the 0.01 eV that the coupling takes from the gap in r²SCAN on this structure.", "The remaining notes are on the crystal's structure and ground state.", "The crystal lies 27 meV per atom above another structure of this formula, one from the Materials Project in space group R-3."]}, "run_times": {"this_property": ["HSE06 single point with band energies (20 atoms, 54 k-points, bands at 9 k-points): 30 s on 16 vCPUs (AMD EPYC).", "r²SCAN+SOC single point with band energies (20 atoms, 36 k-points, with a search for the band edges over many further k-points): 13 s on 16 vCPUs (AMD EPYC).", "Together these used 11 vCPU-minutes.", "Of these, the runs added for a study of the band edges with spin–orbit coupling (methods run: r²SCAN+SOC) used 3.5 vCPU-minutes.", "A calculation may also rest on runs that weren't added for it."]}}